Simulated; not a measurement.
{"title": "A matched pair for the selective deposition of SiO₂: SiH(NMe₂)₃, with SiMe₃(NMe₂) as the inhibitor, on Cu(111) and on SiO₂", "precursor": "SiH(NMe₂)₃ [tris(dimethylamino)silane]", "inhibitor": "SiMe₃(NMe₂) [(dimethylamino)trimethylsilane]", "co-reactant": "H₂O [water]", "series": ["Selective deposition: SiH(NMe₂)₃ [tris(dimethylamino)silane], after SiMe₃(NMe₂) [(dimethylamino)trimethylsilane], on two surfaces. The first is each member in turn, and the second is amorphous SiO₂ with 4.1 OH per nm²", "Selective deposition: each precursor, after SiMe₃(NMe₂) [(dimethylamino)trimethylsilane], on two surfaces. The first is bare Cu(111), and the second is amorphous SiO₂ with 4.1 OH per nm²"], "method": "Plane-wave PAW DFT, on periodic slabs. Learned potentials quenched any glass and proposed the poses and paths, and r²SCAN+rVV10 refined the lowest, so it gives the structures, bond lengths and charges. The other functionals' energies are single points on those structures, with hybrids only where the slab has a gap. A lower pose or path may exist, and only a few sorts of first reaction were searched. On a layer those were up to three sorts at what is left of the surface, and one attack on the inhibitor.", "known_errors": "Such calculations failed our test of whether they predict a measured selectivity. A kinetic rule, which we fixed beforehand, turned their energies into a call of growth on one surface, on the other, or with no selectivity. It was right for 22 of 50 published cases (44%), where always saying “no selectivity” is right for 25. Of the 25 selective cases it got 6 and had 3 backwards, and it called 9 of the other 25 selective. Where all the functionals agreed it was right for 19 of 38. On 24 further cases it got 11, as does that same guess. This tests the slabs, the energies and that rule together, and says nothing of any one energy's accuracy. The simpler comparisons of rates that are given here weren't tested themselves, and neither they nor the methods' agreement should be read as a forecast of whether or where a film grows. Each surface is one small, ideal patch, which is taken to stay as it is. A rate is that of the most reactive site that was found, however scarce, so a face with few such sites can seem as reactive as one with many. Steps, grain boundaries, dirt, later reactions, the precursor's decomposition in the gas and the growth of nuclei are left out, so a ratio of first steps' rates isn't a film's selectivity. This method's transition states missed our check against measurements: r²SCAN+rVV10 put 18 of 19, mostly of small molecules on silicon and metals, lower against the gas than experiments do, and was off by 0.38 eV on average (76% of their mean size, or 3.7 decades in a rate at 250 °C), and rev-vdW-DF2 by 0.30 eV (59%). A second check judged r²SCAN+rVV10's mean errors by pass marks that we fixed beforehand. Its measurements are mostly of small molecules, and its desorptions mostly of weakly bound ones, near 200 K. The 55 free-energy barriers to desorption from metals were 22% off, mostly too high, which passes, but is no better than guessing one value for all (rev-vdW-DF2 was 30% off, mostly too low, and misses). Without Au and Ag r²SCAN+rVV10's error is 32%, which would miss. The 31 on bare oxides and graphite were 18% off, which passes (rev-vdW-DF2 was 29% off, and misses). The 20 prefactors of desorption were 1.5 decades off, mostly too high, which only just passes, but is no better than guessing one value for all. The 16 free-energy barriers to a first reaction on metals were 26% off, mostly too low, which misses (rev-vdW-DF2 was 26% off, mostly too low, and misses). The 14 free-energy barriers to a layer's decomposition on metals were 51% off, mostly too high, which misses, and is no better than guessing one value for all (rev-vdW-DF2 was 50% off, and misses). The worst was four times too high, in a perfect layer that left its fragments no free site, and 3 more layers gave no value. The 10 chances that a precursor reacts at a collision were 4.2 decades off, too high in 8, which misses, and is no better than guessing one value for all (rev-vdW-DF2 was 4.0 decades off, too high in 8, and misses). About half of those references are our estimates from the dose that saturates a face, whereas the calculation is for its best site. The 12 chances that H₂ or CH₄ reacts at a collision with a metal were 1.6 decades off, too high in 12, which passes (rev-vdW-DF2 was 1.0 decades off, too high in 10, and passes). The 43 full layers' densities were 27% off, which misses. On metals the outcome was right for 42 of 43 molecules that react on heating, and 18 of 27 that leave whole, which misses. Another 5 of its slowest cases hadn't ended. No rate was checked for a precursor of Mo, Ru or Hf, on a native oxide, or for any precursor on a layer. The SiO₂ slab isn't in its lowest form. The values here count from the slab as it was prepared, unless they say otherwise.", "definitions": "Energies are electronic ones, in eV, with no zero-point term. A binding energy, a top and a reaction energy count from the surface and the molecule apart, and are negative where they lie lower. A reaction's top is its highest saddle, or what stands in for one, and its products may lie higher still. Its barrier is that top above the whole molecule's bound state, as it's given. No barrier was searched between that state and the gas or a path's start, so the desorption barrier is taken as the binding's size. A reaction's values are those of the site where its path was followed, and its product may lie lower at another. A table of the fastest reaction's rates takes each method's own fastest at each temperature. But on a layer each reaction's way in from the gas was followed too, and gives the top where it's the harder step. A layer's loss counts from the intact layer, with any co-reactant apart. It's that of one of the better-held molecules, so a weaker one may go sooner, and the last ones later. A method that has no value for it is given r²SCAN+rVV10's in the fates. Those and the uptakes are a freshly dosed layer's, before any co-reactant. A star marks what is bound to the surface, and ·H a molecule or ligand that has taken up a hydrogen.", "rates": {"about": "Rates are by transition-state theory, from each named method's energies on r²SCAN+rVV10's structures, with a value for each temperature. The spread is the range of the methods' logarithms. rev-vdW-DF2 and optB88-vdW are close kin, so their agreement shows little. Gases are ideal, with their translation, rigid rotation, symmetry number and spin. Calculated vibrations are r²SCAN+rVV10's harmonic ones, of the whole molecule and of the surface's light atoms that it engages. A small imaginary one counts as real, and any under 50 cm⁻¹ is raised to that. Estimated vibrations come from a rule of ours, which turns a gas's rigid motions into soft vibrations and is fitted to calculated ones, so their prefactors are only typical ones. On 919 calculated states, most of them outside that fit, it misses the free energy's thermal part by 12% on average (about 13-fold in a rate at 280 °C), and by far more with bulky ligands, so it's shifted to match a like calculated state where there is one. For a bulky precursor that is bonded or reacting on an insulator's layer, that shift instead comes from fits of ours to how tightly its structure is held, made on about 4,000 calculated states. With each face left out in turn, they miss those states' thermal part by 5% on average (about threefold in a rate at 250 °C). They're less sure in the most crowded states, and at a top that is no saddle. Every site is taken to cover 0.2 nm², to match the calculated one, to ignore its neighbours and to trap each molecule that strikes it while it's empty. Desorption follows from that by detailed balance. “At once” marks a constant over kT/h, about 10¹³ s⁻¹, where this theory fails and no spread is given. A reaction's rate is how fast an unreacted site is converted for good, if that were its only reaction. A product can fall back until its by-product leaves, or until a further step uses it up, which is assumed to take a second. Only the time that a site spends unreacted is counted, so a rate can exceed that step's. A layer's group that leaves as a molecule counts as lost only once it's in the gas. An H atom that splits off an arriving molecule on a metal is assumed not to return. The rate includes the wait for a molecule, so it can't exceed the collisions, and methods that all reach that limit may still differ on the barrier. Tunnelling, other conformers and a weakly bound molecule's free gliding are left out, so the spread isn't the whole error. These are single steps on an ideal face, and not rates of growth.", "celsius": [150, 250, 350], "pressures_Pa": {"precursor": 10, "inhibitor": 100, "co-reactant": 100}}, "surfaces": {"Cu(111)": {"is": "bare Cu(111)", "work_function_eV": {"r²SCAN+rVV10": 4.93}}, "SiO₂": {"is": "amorphous SiO₂ with 4.1 OH per nm²", "note": "This is one patch of 1.5 nm² of one glass, whose sites differ from each other and from other patches'. It has strained small rings, and hollows about 5 Å deep.", "slab's_band_edges_from_the_vacuum_eV": {"r²SCAN+rVV10": {"highest_filled": -8.15, "lowest_empty": -1.93}, "HSE06-D3(BJ)": {"highest_filled": -9.09, "lowest_empty": -1.75}}}}, "precursor_on_the_clean_surfaces": {"Cu(111)": {"cell": "0.88 nm², 64 atoms before the gas, 4×4 k-points and 510 eV", "whole_molecule": {"held_by": "1 bond between its N and the face's Cu", "shortest_distances_Å": {"its N to the face's Cu": 2.28}, "its_most_stretched_bond": "Si–N, by 3%", "bader_charge_of_the_bound_molecule_e": 0.02, "binding_energy_eV": {"r²SCAN+rVV10": -1.15, "rev-vdW-DF2": -0.75, "optB88-vdW": -0.91, "spread": "0.40 eV (35%)"}, "vibrations": "calculated", "desorption": {"log10_prefactor_per_second_at_250_C": 19.0, "log10_rate_constant_per_second": {"r²SCAN+rVV10": [6.1, 8.6, 10.3], "rev-vdW-DF2": [10.9, 12.5, "at once"], "optB88-vdW": [9.1, 11.0, 12.3], "spread": [4.8, 3.9, null]}}}, "fastest_reaction_by_r²SCAN+rVV10_at_250_C": {"equation": "SiH(NMe₂)₃ → Si(NMe₂)₃* + H*", "doubts": ["Some of these results are doubtful; see the notes after them."], "sort": "scission of its Si–H bond", "lengths_at_its_top_Å": {"Si–H, parting": 1.71}, "bader_charge_of_the_gas's_atoms_at_its_end_e": -0.32, "barrier_eV": {"r²SCAN+rVV10": 0.16, "rev-vdW-DF2": 0.2, "optB88-vdW": 0.27, "spread": "0.11 eV (69%)"}, "top_eV": {"r²SCAN+rVV10": -0.99, "rev-vdW-DF2": -0.55, "optB88-vdW": -0.63, "spread": "0.44 eV (44%)"}, "reaction_energy_eV": {"r²SCAN+rVV10": -1.59, "rev-vdW-DF2": -1.0, "optB88-vdW": -1.04, "spread": "0.59 eV (37%)"}, "vibrations": "calculated", "log10_prefactor_per_second_at_250_C": 12.8, "notes_on_the_results": {"doubts": ["By r²SCAN+rVV10 at 250 °C its H could return within a second, so its rate holds only if that H is carried off.", "Its reaction energy is that of a lower form of the product, to which no way was calculated."]}}, "log10_rate_of_the_fastest_reaction_per_site_per_second": {"r²SCAN+rVV10": [4.3, 4.3, 4.2], "rev-vdW-DF2": [4.0, 3.0, 2.2], "optB88-vdW": [4.3, 3.7, 2.9], "spread": [0.3, 1.3, 2.0]}, "other_reactions": [{"equation": "SiH(NMe₂)₃ → SiH(NMe₂)₂* + NMe₂*", "r²SCAN+rVV10": {"top_eV": -0.08, "reaction_energy_eV": -0.99}, "notes_on_the_results": {"doubts": ["At 250 °C its product mostly falls back."]}}]}, "SiO₂": {"cell": "1.45 nm², 101 atoms before the gas, 1×1 k-points and 540 eV", "whole_molecule": {"held_by": "2 hydrogen bonds between its N and the face's H", "shortest_distances_Å": {"its N to the face's H": 1.69}, "bader_charge_of_the_bound_molecule_e": 0.16, "binding_energy_eV": {"r²SCAN+rVV10": -1.26, "rev-vdW-DF2": -1.2, "optB88-vdW": -1.51, "HSE06-D3(BJ)": -1.34, "ωB97M-V": -1.24, "spread": "0.31 eV (25%)"}, "vibrations": "calculated", "desorption": {"log10_prefactor_per_second_at_250_C": 19.8, "log10_rate_constant_per_second": {"r²SCAN+rVV10": [6.1, 8.7, 10.5], "rev-vdW-DF2": [6.8, 9.3, 11.0], "optB88-vdW": [3.2, 6.4, 8.5], "HSE06-D3(BJ)": [5.2, 8.0, 9.9], "ωB97M-V": [6.4, 9.0, 10.7], "spread": [3.6, 2.9, 2.5]}}}, "fastest_reaction_by_r²SCAN+rVV10_at_250_C": {"equation": "O–H* + SiH(NMe₂)₃ → O–SiH(NMe₂)₂* + HNMe₂", "sort": "exchange of its NMe₂ with the face's O–H", "lengths_at_its_top_Å": {"O–H, parting": 1.69, "H–N, forming": 1.01, "Si–O, forming": 1.83}, "barrier_eV": {"r²SCAN+rVV10": 0.61, "rev-vdW-DF2": 0.65, "optB88-vdW": 0.68, "HSE06-D3(BJ)": 0.72, "ωB97M-V": 0.56, "spread": "0.16 eV (26%)"}, "top_eV": {"r²SCAN+rVV10": -0.66, "rev-vdW-DF2": -0.55, "optB88-vdW": -0.82, "HSE06-D3(BJ)": -0.62, "ωB97M-V": -0.67, "spread": "0.27 eV (41%)"}, "desorption_barrier_of_the_by_product_eV": {"r²SCAN+rVV10": 0.26, "rev-vdW-DF2": 0.21, "optB88-vdW": 0.32, "HSE06-D3(BJ)": 0.24, "ωB97M-V": 0.27, "spread": "0.11 eV (42%)"}, "vibrations": "calculated", "log10_prefactor_per_second_at_250_C": 12.4}, "log10_rate_of_the_fastest_reaction_per_site_per_second": {"r²SCAN+rVV10": [2.6, 1.5, 0.7], "rev-vdW-DF2": [1.4, 0.5, -0.1], "optB88-vdW": [3.4, 3.1, 2.1], "HSE06-D3(BJ)": [2.1, 1.1, 0.4], "ωB97M-V": [2.8, 1.7, 0.8], "spread": [2.0, 2.6, 2.2]}, "other_reactions": [{"equation": "O–H* + SiH(NMe₂)₃ → O–Si(NMe₂)₃* + H₂", "r²SCAN+rVV10": {"top_eV": 0.28, "the_same_with_the_product_settled_to_a_lower_form_which_the_rates_do_not_use_eV": -1.94}}]}}, "inhibitor_on_the_clean_surfaces": {"Cu(111)": {"cell": "0.88 nm², 64 atoms before the gas, 4×4 k-points and 510 eV", "whole_molecule": {"held_by": "no bond or hydrogen bond, going by distances", "shortest_distances_Å": {"its N to the face's Cu": 2.36}, "its_most_stretched_bond": "Si–N, by 4%", "bader_charge_of_the_bound_molecule_e": 0.0, "binding_energy_eV": {"r²SCAN+rVV10": -0.93, "rev-vdW-DF2": -0.66, "optB88-vdW": -0.81, "spread": "0.27 eV (29%)"}, "vibrations": "calculated", "desorption": {"log10_prefactor_per_second_at_250_C": 18.0, "log10_rate_constant_per_second": {"r²SCAN+rVV10": [7.8, 9.7, 11.0], "rev-vdW-DF2": [11.0, 12.4, "at once"], "optB88-vdW": [9.2, 10.9, 12.0], "spread": [3.2, 2.7, null]}}}, "fastest_reaction_by_r²SCAN+rVV10_at_250_C": {"equation": "SiMe₃(NMe₂) → C₅H₁₄NSi* + H*, by C–H scission", "doubts": ["Some of these results are doubtful; see the notes after them."], "sort": "scission of one of its C–H bonds", "lengths_at_its_top_Å": {"C–H, parting": 2.1}, "bader_charge_of_the_gas's_atoms_at_its_end_e": -0.26, "barrier_eV": {"r²SCAN+rVV10": 0.96, "rev-vdW-DF2": 0.87, "optB88-vdW": 0.94, "spread": "0.09 eV (9%)"}, "top_eV": {"r²SCAN+rVV10": 0.03, "rev-vdW-DF2": 0.21, "optB88-vdW": 0.13, "spread": "0.18 eV"}, "reaction_energy_eV": {"r²SCAN+rVV10": -0.37, "rev-vdW-DF2": -0.09, "optB88-vdW": -0.17, "spread": "0.28 eV (76%)"}, "vibrations": "calculated", "log10_prefactor_per_second_at_250_C": 13.2, "notes_on_the_results": {"doubts": ["By r²SCAN+rVV10 at 250 °C its H could return within a second, so its rate holds only if that H is carried off."]}}, "log10_rate_of_the_fastest_reaction_per_site_per_second": {"r²SCAN+rVV10": [0.8, 0.7, 0.7], "rev-vdW-DF2": [-1.3, -1.0, -0.8], "optB88-vdW": [-0.3, -0.2, -0.1], "spread": [2.1, 1.7, 1.5]}, "other_reactions": [{"equation": "SiMe₃(NMe₂) → SiMe₃* + NMe₂*", "r²SCAN+rVV10": {"top_eV": 0.87, "reaction_energy_eV": -0.45}}]}, "SiO₂": {"cell": "1.45 nm², 101 atoms before the gas, 1×1 k-points and 540 eV", "whole_molecule": {"held_by": "1 hydrogen bond between its N and the face's H", "shortest_distances_Å": {"its N to the face's H": 1.61}, "its_most_stretched_bond": "Si–N, by 3%", "bader_charge_of_the_bound_molecule_e": 0.12, "binding_energy_eV": {"r²SCAN+rVV10": -1.08, "rev-vdW-DF2": -1.06, "optB88-vdW": -1.3, "HSE06-D3(BJ)": -1.18, "ωB97M-V": -1.06, "spread": "0.24 eV (22%)"}, "vibrations": "calculated", "desorption": {"log10_prefactor_per_second_at_250_C": 18.4, "log10_rate_constant_per_second": {"r²SCAN+rVV10": [6.5, 8.8, 10.3], "rev-vdW-DF2": [6.8, 9.0, 10.5], "optB88-vdW": [4.0, 6.7, 8.6], "HSE06-D3(BJ)": [5.4, 7.9, 9.6], "ωB97M-V": [6.9, 9.1, 10.6], "spread": [2.9, 2.4, 2.0]}}}, "fastest_reaction_by_r²SCAN+rVV10_at_250_C": {"equation": "O–H* + SiMe₃(NMe₂) → O–SiMe₃* + HNMe₂", "doubts": ["Some of these results are doubtful; see the notes after them."], "sort": "exchange of its NMe₂ with the face's O–H", "lengths_at_its_top_Å": {"O–H, parting": 2.16, "H–N, forming": 1.02, "Si–O, forming": 1.93}, "barrier_eV": {"r²SCAN+rVV10": 0.45, "rev-vdW-DF2": 0.48, "optB88-vdW": 0.43, "HSE06-D3(BJ)": 0.54, "ωB97M-V": 0.38, "spread": "0.16 eV (36%)"}, "top_eV": {"r²SCAN+rVV10": -0.64, "rev-vdW-DF2": -0.59, "optB88-vdW": -0.87, "HSE06-D3(BJ)": -0.64, "ωB97M-V": -0.68, "spread": "0.28 eV (44%)"}, "reaction_energy_with_the_by_product_in_the_gas_eV": {"r²SCAN+rVV10": -0.99, "rev-vdW-DF2": -0.92, "optB88-vdW": -1.02, "HSE06-D3(BJ)": -1.01, "ωB97M-V": -1.0, "spread": "0.10 eV (10%)"}, "desorption_barrier_of_the_by_product_eV": {"r²SCAN+rVV10": 0.51, "rev-vdW-DF2": 0.47, "optB88-vdW": 0.66, "HSE06-D3(BJ)": 0.54, "ωB97M-V": 0.54, "spread": "0.19 eV (37%)"}, "vibrations": "calculated", "log10_prefactor_per_second_at_250_C": 12.1, "notes_on_the_results": {"doubts": ["An approximate top stands in for its transition state, so its rate is rough.", "Its top is a saddle that a separate search of ours found, and wasn't converged again here."]}}, "log10_rate_of_the_fastest_reaction_per_site_per_second": {"r²SCAN+rVV10": [4.4, 3.3, 2.6], "rev-vdW-DF2": [3.8, 2.8, 2.2], "optB88-vdW": [5.2, 5.1, 4.4], "HSE06-D3(BJ)": [4.1, 3.3, 2.6], "ωB97M-V": [4.8, 3.7, 2.9], "spread": [1.4, 2.3, 2.2]}}}, "inhibitor_layers": {"Cu(111)": {"form": "a layer of SiC₅H₁₄N from SiMe₃(NMe₂), held by C–Cu bonds (SiMe₃(NMe₂) → SiC₅H₁₄N* + ½ H₂)", "height_Å": 6.2, "bonds_to_the_face": {"C–Cu": {"for_each_molecule": 1.5, "mean_Å": 2.17}, "N–Cu": {"for_each_molecule": 0.2, "mean_Å": 2.19}}, "share_of_the_face_hidden_from_above": 0.98, "widest_opening_from_above_Å": 0.5, "widest_opening_with_one_missing_Å": 5.2, "energy_of_adding_the_first_eV": {"r²SCAN+rVV10": -0.1, "rev-vdW-DF2": 0.21, "optB88-vdW": 0.15, "spread": "0.31 eV (310%)"}, "notes_on_the_results": {"doubts": ["By r²SCAN+rVV10 this form wouldn't be taken up in 100 s at 100 Pa and then stay for a second, between 100 and 300 °C, so the layer may not form.", "At 200 °C, with the inhibitor at 100 Pa and what it gives off at 0.1 Pa, this layer's free energy is about 2.2 eV a cell above that of the clean face, by r²SCAN+rVV10 and a lone molecule's thermal terms. So it would fill only with more of the inhibitor, or less of that gas."]}}, "SiO₂": {"form": "a layer of SiC₃H₉ from SiMe₃(NMe₂), held by Si–O bonds, in place of some of the face's H (SiMe₃(NMe₂) + H* → SiC₃H₉* + C₂H₇N)", "molecules_in_the_cell": 4, "molecules_per_nm2": 2.8, "height_Å": 3.1, "bonds_to_the_face": {"Si–O": {"for_each_molecule": 1.0, "mean_Å": 1.67}}, "share_of_the_face_hidden_from_above": 0.79, "widest_opening_from_above_Å": 3.2, "widest_opening_with_one_missing_Å": 5.1, "face's_protons_left_in_the_cell": {"O–H": 2}, "energy_of_adding_the_first_eV": {"r²SCAN+rVV10": -1.06, "rev-vdW-DF2": -0.97, "optB88-vdW": -1.11, "HSE06-D3(BJ)": -1.12, "ωB97M-V": -1.06, "spread": "0.15 eV (14%)"}, "loss_by_heat": {"equation": "C₃H₉OSi* + H* → C₃H₁₀OSi", "doubts": ["Some of these results are doubtful; see the notes after them."], "top_eV": {"r²SCAN+rVV10": 1.49, "rev-vdW-DF2": 1.39, "optB88-vdW": 1.46, "HSE06-D3(BJ)": 1.59, "ωB97M-V": 1.52, "spread": "0.20 eV (13%)"}, "reaction_energy_with_the_by_product_in_the_gas_eV": {"r²SCAN+rVV10": 2.16, "rev-vdW-DF2": 1.95, "optB88-vdW": 2.21, "HSE06-D3(BJ)": 2.31, "ωB97M-V": 2.17, "spread": "0.36 eV (17%)"}, "vibrations": "calculated and estimated", "log10_rate_per_molecule_per_second": {"r²SCAN+rVV10": [-5.6, -1.4, 1.1], "rev-vdW-DF2": [-3.7, -0.4, 1.9], "optB88-vdW": [-6.0, -1.5, 1.2], "HSE06-D3(BJ)": [-7.2, -2.5, 0.2], "ωB97M-V": [-5.7, -1.7, 0.8], "spread": [3.5, 2.1, 1.7]}, "notes_on_the_results": {"doubts": ["Its top has no imaginary vibration among the atoms that were moved, so it's very flat, or needs more of the face to move.", "A path with a saddle 0.28 eV lower was passed over, for its poorer product or its other stages.", "The step C₃H₉OSi* + H* → C₃H₁₀OSi uses up a cell's 2 remaining acidic H, so by itself it can take at most 2 of its 4 molecules, and only thins the layer.", "The layer is crowded, in that its weakest molecule gains 0.4 eV less than a lone one in r²SCAN+rVV10. Any one molecule's loss can relieve that, so a fast loss may only thin the layer."]}}, "loss_by_H₂O": {"equation": "C₃H₉Si* + H₂O → C₃H₁₀OSi + H*", "doubts": ["Some of these results are doubtful; see the notes after them."], "top_eV": {"rev-vdW-DF2": 1.15, "HSE06-D3(BJ)": 1.27, "ωB97M-V": 1.22}, "reaction_energy_with_the_by_product_in_the_gas_eV": {"rev-vdW-DF2": 0.29, "optB88-vdW": 0.51, "HSE06-D3(BJ)": 0.46, "ωB97M-V": 0.45}, "vibrations": "calculated", "log10_rate_per_molecule_per_second": {"rev-vdW-DF2": [-12.5, -9.8], "HSE06-D3(BJ)": [-14.0, -11.0, -9.0], "ωB97M-V": [-13.4, -10.5, -8.6]}, "notes_on_the_results": {"doubts": ["The layer is crowded, in that its weakest molecule gains 0.4 eV less than a lone one in r²SCAN+rVV10. Any one molecule's loss can relieve that, so a fast loss may only thin the layer."]}}}}, "precursor_on_a_full_layer": {"Cu(111)": "It wasn't calculated, since this layer isn't shown to stay at any of these temperatures, by any of the methods.", "SiO₂": {"note": "These take the layer as given, though r²SCAN+rVV10 doesn't show it to stay at 350 °C.", "cell": "1.45 nm², with 149 atoms in the slab and its layer, 1×1 k-points and a cutoff of 540 eV", "not_searched": ["The clean face's reaction O–H* + SiH(NMe₂)₃ → O–Si(NMe₂)₃* + H₂ wasn't searched here."], "whole_molecule": {"held_by": "no bond or hydrogen bond, going by distances", "shortest_distances_Å": {"its H to an inhibitor's H": 2.25}, "height_of_its_Si_above_the_undisturbed_layer's_highest_heavy_atom_Å": 1.4, "bader_charge_of_the_bound_molecule_e": 0.01, "binding_energy_eV": {"r²SCAN+rVV10": -0.62, "rev-vdW-DF2": -0.56, "optB88-vdW": -0.85, "HSE06-D3(BJ)": -0.67, "ωB97M-V": -0.73, "spread": "0.29 eV (47%)"}, "vibrations": "estimated", "desorption": {"log10_rate_constant_per_second": {"r²SCAN+rVV10": [12.2, "at once", "at once"], "rev-vdW-DF2": ["at once", "at once", "at once"], "optB88-vdW": [9.5, 11.2, 12.3], "HSE06-D3(BJ)": [11.7, 13.0, "at once"], "ωB97M-V": [11.0, 12.4, "at once"]}}}, "fastest_reaction_by_r²SCAN+rVV10_at_250_C": {"equation": "O–H* + SiH(NMe₂)₃ → O–SiH(NMe₂)₂* + HNMe₂", "doubts": ["Some of these results are doubtful; see the notes after them."], "sort": "exchange of its NMe₂ with the face's O–H", "lengths_at_its_top_Å": {"O–H, parting": 1.96, "H–N, forming": 1.03, "Si–O, forming": 2.35}, "barrier_eV": {"r²SCAN+rVV10": 2.14, "rev-vdW-DF2": 2.24, "optB88-vdW": 2.15, "HSE06-D3(BJ)": 2.31, "ωB97M-V": 1.98, "spread": "0.33 eV (15%)"}, "top_eV": {"r²SCAN+rVV10": 1.52, "rev-vdW-DF2": 1.68, "optB88-vdW": 1.29, "HSE06-D3(BJ)": 1.64, "ωB97M-V": 1.25, "spread": "0.43 eV (28%)"}, "desorption_barrier_of_the_by_product_eV": "The products lie under 0.1 eV higher apart than where the path ended, which may be a strained state.", "vibrations": "estimated", "log10_prefactor_per_second_at_250_C": 9.5, "notes_on_the_results": {"doubts": ["Its saddle wasn't followed down to the reactants and the products.", "At its path's end the by-product is still bonded to a five-fold atom, so that is only an intermediate, and a higher saddle may follow."]}}, "log10_rate_of_the_fastest_reaction_per_site_per_second": {"r²SCAN+rVV10": [-24.6, -20.8, -18.2], "rev-vdW-DF2": [-26.5, -22.4, -19.6], "optB88-vdW": [-21.9, -18.7, -16.4], "HSE06-D3(BJ)": [-26.1, -22.0, -19.3], "ωB97M-V": [-21.4, -18.3, -16.1], "spread": [5.1, 4.1, 3.5]}, "other_reactions": [{"equation": "O–[C₃H₉Si]* + SiH(NMe₂)₃ → O–SiH(NMe₂)₂* + [C₃H₉Si]NMe₂, where the inhibitor's group is in square brackets", "r²SCAN+rVV10": {"top_eV": 2.1}}]}}, "precursor_on_a_layer_with_one_molecule_missing": {"Cu(111)": "It wasn't calculated, since this layer isn't shown to stay at any of these temperatures, by any of the methods.", "SiO₂": {"note": "These take the layer as given, though r²SCAN+rVV10 doesn't show it to stay at 350 °C.", "cell": "1.45 nm², with 137 atoms in the slab and its layer, 1×1 k-points and a cutoff of 540 eV", "not_searched": ["The clean face's reaction O–H* + SiH(NMe₂)₃ → O–Si(NMe₂)₃* + H₂ wasn't searched here."], "whole_molecule": {"held_by": "no bond or hydrogen bond, going by distances", "shortest_distances_Å": {"its H to an inhibitor's H": 2.17}, "height_of_its_Si_above_the_undisturbed_layer's_highest_heavy_atom_Å": 0.5, "bader_charge_of_the_bound_molecule_e": 0.02, "binding_energy_eV": {"r²SCAN+rVV10": -0.7, "rev-vdW-DF2": -0.63, "optB88-vdW": -0.98, "HSE06-D3(BJ)": -0.76, "ωB97M-V": -0.81, "spread": "0.35 eV (50%)"}, "vibrations": "estimated", "desorption": {"log10_prefactor_per_second_at_250_C": 18.3, "log10_rate_constant_per_second": {"r²SCAN+rVV10": [11.3, 12.7, "at once"], "rev-vdW-DF2": [12.1, "at once", "at once"], "optB88-vdW": [8.0, 10.0, 11.3], "HSE06-D3(BJ)": [10.6, 12.1, 13.1], "ωB97M-V": [10.1, 11.7, 12.7], "spread": [4.1, null, null]}}}, "fastest_reaction_by_r²SCAN+rVV10_at_250_C": {"equation": "O–H* + SiH(NMe₂)₃ → O–SiH(NMe₂)₂* + HNMe₂", "doubts": ["Some of these results are doubtful; see the notes after them."], "sort": "exchange of its NMe₂ with the face's O–H", "lengths_at_its_top_Å": {"O–H, parting": 1.62, "H–N, forming": 1.06, "Si–O, forming": 2.34}, "barrier_eV": {"r²SCAN+rVV10": 0.89, "rev-vdW-DF2": 0.91, "optB88-vdW": 0.9, "HSE06-D3(BJ)": 1.01, "ωB97M-V": 0.89, "spread": "0.12 eV (13%)"}, "top_eV": {"r²SCAN+rVV10": 0.19, "rev-vdW-DF2": 0.27, "optB88-vdW": -0.08, "HSE06-D3(BJ)": 0.24, "ωB97M-V": 0.09, "spread": "0.35 eV (184%)"}, "reaction_energy_with_the_by_product_in_the_gas_eV": {"r²SCAN+rVV10": -0.89, "rev-vdW-DF2": -0.79, "optB88-vdW": -1.06, "HSE06-D3(BJ)": -0.93, "ωB97M-V": -0.97, "spread": "0.27 eV (30%)"}, "desorption_barrier_of_the_by_product_eV": "The products lie under 0.1 eV higher apart than where the path ended, which may be a strained state.", "vibrations": "calculated and estimated", "log10_prefactor_per_second_at_250_C": 11.3, "notes_on_the_results": {"doubts": ["Its saddle wasn't followed down to the reactants and the products.", "At its path's end the by-product is still bonded to a five-fold atom, so that is only an intermediate, and a higher saddle may follow."]}}, "log10_rate_of_the_fastest_reaction_per_site_per_second": {"r²SCAN+rVV10": [-6.8, -6.1, -5.6], "rev-vdW-DF2": [-7.8, -6.9, -6.3], "optB88-vdW": [-3.6, -3.5, -3.4], "HSE06-D3(BJ)": [-7.5, -6.6, -6.0], "ωB97M-V": [-5.6, -5.1, -4.8], "spread": [4.2, 3.4, 2.9]}, "other_reactions": [{"equation": "O–[C₃H₉Si]* + SiH(NMe₂)₃ → O–SiH(NMe₂)₂* + [C₃H₉Si]NMe₂, where the inhibitor's group is in square brackets", "r²SCAN+rVV10": {"top_eV": 1.63, "reaction_energy_with_the_by_product_in_the_gas_eV": -0.01}}]}}, "comparison": {"about": "These are calculated steps on ideal slabs, and no forecast of whether or where a film grows, even where the methods agree. A rule that we built on such steps called 22 of 50 published cases of selective deposition rightly (44%), where always saying “no selectivity” gets 25. What follows comes from the same states as the rates above. The precursor's uptake is how often an empty site gains it for at least a second. Where the bound molecule stays that long, every collision is assumed to count, less any that a calculated saddle before that state turns back. Otherwise it's the collisions times the chance of its likeliest reaction that leaves its central atom there. It has a range where a product can fall back or carry that atom off, or where the whole molecule, if it ignored its neighbours, would fill most sites but leaves within a second, as the further step that uses that state up takes a second or no time. Where r²SCAN+rVV10 has a by-product leave within that second, its calculated exit is the further step, and gives no range. By our own criterion the inhibitor stays where a lone molecule takes the layer's form within 100 s at 100 Pa, and then can't return to the gas within a second. A form that loses an H to a metal, or an acidic one to a bare metallic nitride's N or a metal's adsorbed O (whose hop to the metal is assumed), stays instead unless it's over 0.2 eV uphill in free energy, with that H adsorbed or gone as H₂ at 0.1 Pa, and always where we lack the H's energy. The layer is then taken to be complete, unless heat removes one of its molecules, or takes one over the top of a scission on a metal (other than a β hydrogen's), within a second, which may only thin it, and the precursor then has no rate. Nor has it where a form that wouldn't last crosses such a top, or loses one of two fragments other than H, sooner than it returns to the gas. Otherwise, where no form stays the surface is taken to be clean, though a few molecules may still break there, and where only another form does, whose layer wasn't calculated, the precursor has no rate. A layer is full by our own cut-off on what a further molecule gains, and a missing molecule's site is as it was before the inhibitor came. Further bonds, cross-links and reactions of a molecule's leftover ligands are left out, and only a few sorts of loss were searched. A form that has given off a by-product is assumed not to return, though on a hydroxylated oxide it might, by taking a neighbouring OH's proton.", "the_inhibitor's_fate": {"Cu(111)": {"r²SCAN+rVV10": ["doesn't stay", "doesn't stay", "doesn't stay"], "rev-vdW-DF2": ["doesn't stay", "doesn't stay", "doesn't stay"], "optB88-vdW": ["doesn't stay", "doesn't stay", "doesn't stay"]}, "SiO₂": {"r²SCAN+rVV10": ["stays", "stays", "is thinned by heat"], "rev-vdW-DF2": ["stays", "stays", "is thinned by heat"], "optB88-vdW": ["stays", "stays", "is thinned by heat"], "HSE06-D3(BJ)": ["stays", "stays", "is thinned by heat"], "ωB97M-V": ["stays", "stays", "is thinned by heat"]}}, "log10_of_the_precursor's_uptake_on_Cu(111)_over_that_on_SiO₂": {"without the inhibitor": {"r²SCAN+rVV10": [1.7, 2.8, 3.5], "rev-vdW-DF2": [2.6, 2.6, 2.4], "optB88-vdW": [0.1, 0.6, 0.8], "spread": [2.5, 2.2, 2.7]}}, "at_250_C": {"the inhibitor": "By r²SCAN+rVV10, on Cu(111) the inhibitor doesn't stay, and on SiO₂ it stays. On SiO₂ the inhibitor's own barrier is rough, as its top is no saddle. On SiO₂ heat removes a better-held molecule of the layer in very roughly 10^1 s (C₃H₉OSi* + H* → C₃H₁₀OSi, +2.2 eV), but that uses up the acidic H, and so only thins it. What that leaves can differ from the calculated gap. On SiO₂ one more molecule would still lower the free energy, by about 0.5 eV. On SiO₂ our full layer is denser than most measured trimethylsilyl layers on silica, so a real one may block far less. The film's own surface is like SiO₂, so in this model further doses of the inhibitor would fare on the film as they do there.", "without the inhibitor": "By r²SCAN+rVV10, on Cu(111) the precursor is taken up by reacting (SiH(NMe₂)₃ → Si(NMe₂)₃* + H*), at about 10^4 s⁻¹. On Cu(111) that holds only if the H that it loses doesn't return. On SiO₂ the precursor is taken up by reacting (O–H* + SiH(NMe₂)₃ → O–SiH(NMe₂)₂* + HNMe₂), at about 10^1 s⁻¹. Its calculated uptake is at least tenfold faster on Cu(111) by r²SCAN+rVV10 and rev-vdW-DF2, but within tenfold on the two by optB88-vdW. It's over 1 s⁻¹ on both by all 3 methods."}}, "run_times": {"about": "Measured hours of all the calculations that this pair draws on, most of which other records share. A card is a GPU.", "programs": ["dft", "dft", "PET-MAD-S 1.6.0", "simple-dftd3 1.7"], "r²SCAN+rVV10": {"core_hours": 1137.38}, "rev-vdW-DF2": {"core_hours": 71.46}, "optB88-vdW": {"core_hours": 73.8}, "HSE06-D3(BJ)": {"core_hours": 24.04, "card_hours": 0.18}, "ωB97M-V": {"core_hours": 51.27, "card_hours": 0.34}, "searches, and other runs": {"core_hours": 424.32, "card_hours": 0.2}}}